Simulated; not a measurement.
{"formula": "RuZn", "space_group": "P4/nmm", "property": "Bader charges", "method": {"name": "r²SCAN, with Bader's analysis of the density", "program": "our DFT code", "known_error": "In our tests on over 100 crystals, our DFT code's and VASP's mean charges of an element differed by 0.01 e in the median, and by about 0.3 e at most, in perchlorates, where our DFT code's match a calculation with all the electrons."}, "notes": ["A Bader charge is not an oxidation state: in a salt it's usually smaller, and in an alloy it also counts how the atoms share the space.", "Our own script averages the atoms' charges, and gives any maximum of the density on a bond between two like atoms of a non-metal or metalloid to those atoms.", "Electrons between the atoms, as in an electride, count as an atom's unless the density has a maximum there."], "values": {"mean_charges_e": {"Ru": -0.16, "Zn": 0.16}, "mean_basin_volumes_Å3": {"Ru": 14.8, "Zn": 12.2}}, "structure": {"origin_choice": 2, "cell": {"a": 2.832, "c": 6.733}, "sites": [["Ru", "2c", 0.25, 0.25, 0.1209], ["Zn", "2c", 0.25, 0.25, 0.6258]], "relaxed_in": "r²SCAN", "starting_structure": "a calculated one from the Open Quantum Materials Database"}, "ground_state": {"method": "r²SCAN", "program": "our DFT code", "energy_above_hull_meV_per_atom": 44, "magnetic_order": "none"}, "run_times": {"this_property": ["Our DFT code, r²SCAN single point with Bader charges (4 atoms, 3,888 k-points): 21 s on 4 vCPUs (AMD EPYC)."]}}